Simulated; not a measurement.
{"formula": "KPdIrO6", "space_group": "P312", "property": "relaxed structure and formation energy", "method": {"name": "r²SCAN", "program": "Our DFT code, and our DFT code for spin–orbit coupling, in r²SCAN's locally collinear form", "known_error": "On oxides and halides in our tests, it missed measured formation enthalpies by 0.07 eV per atom and volumes by 1% on average. Its competing phases and elements may have used any of our builds. Put on one zero, their energies agreed within 0.13 meV per atom in nine of ten, but about one magnetic run in fifty ended in another state."}, "notes": ["A learned potential took the relaxation's first steps, and DFT finished it. No distortion of lower symmetry was looked for, except any that an order of spins or orbitals brings, so the crystal may be unstable against one.", "The values with spin–orbit coupling rest on a further run, with no atom moved and the spins started along c. All the others leave it out. In our tests on six compounds, our DFT code and VASP differed by 0.01 eV per atom on average in the coupling's effect on the formation energy.", "The hull is built from a list of measured and predicted phases of these elements, in the same method. Most of those were relaxed by a learned potential and then loosely by DFT, which in a few left the potential's cell as it was.", "In our tests the cohesive energies of 22 transition metals missed by 0.4 eV per atom on average, and a compound carries its elements' errors in proportion.", "The states at the Fermi level are averaged over about 0.1 eV.", "The formation energy is relative to bcc K, fcc Pd (ferromagnetic in r²SCAN, unlike the real metal; the moments lower that metal by about 10 meV per Pd atom), fcc Ir and O₂ molecules.", "Our list of phases has no other structure of this formula, so none was compared.", "Without a U, r²SCAN can turn an insulating oxide or halide with moments into a metal.", "The magnetic orders were compared without spin–orbit coupling, which is strong on Ir, and can change which is lowest.", "r²SCAN can give a metal moments that are too large, or that the real one lacks, and can choose the wrong order."], "caution": "Some of these results are doubtful; see the notes after them.", "values": {"formation_energy_eV_per_atom": -0.762, "energy_above_hull_meV_per_atom": 95, "cohesive_energy_eV_per_atom": 4.0, "band_gap_eV": 0.0, "states_at_fermi_level_per_eV_per_atom": 0.37, "unenhanced_sommerfeld_coefficient_mJ_per_K2_per_mol_of_atoms": 0.87, "density_g_per_cm3": 5.21, "volume_Å3_per_atom": 15.35, "magnetic_order": "ferromagnetic", "kind_of_order_is_decided_in_this_method": false, "net_moment_μB_per_formula_unit": 2.0, "formation_energy_with_spin_orbit_eV_per_atom": -0.777, "band_gap_with_spin_orbit_eV": 0.0, "states_at_fermi_level_with_spin_orbit_per_eV_per_atom": 0.35, "dimensions_of_bonding": 3, "is_polar": false, "nearest_neighbours_Å": {"Ir–O": 1.9, "Pd–O": 1.98, "K–O": 2.73}, "neighbours": {"K": "6 O at 2.73 Å [KO₆ octahedron, angles 77 to 104°]", "Pd": "6 O at 1.98 Å [PdO₆ octahedron, angles 77 to 97°]", "Ir": "6 O at 1.90 Å [IrO₆ octahedron, angles 81 to 96°]", "O": "1 Ir at 1.90 Å, 1 Pd at 1.98 Å (Ir–O–Pd 101°) and 1 K at 2.73 Å"}, "shortest_distances_of_other_pairs_Å": {"Pd–Ir": 3.0}, "lowest_mixture_of_other_formulas": [{"formula": "K2Ir3O9", "space_group": "I23", "share_of_atoms": 0.518, "formation_energy_eV_per_atom": -1.105, "structure_is_by_analogy": true}, {"formula": "KPd4O8", "space_group": "C2/m", "share_of_atoms": 0.289, "formation_energy_eV_per_atom": -0.699, "structure_is_by_analogy": true}, {"formula": "O2", "space_group": "C2/m", "share_of_atoms": 0.104, "formation_energy_eV_per_atom": -0.028, "structure_is_from": "the Materials Project"}, {"formula": "K2Pd3O7", "space_group": "Pnma", "share_of_atoms": 0.089, "formation_energy_eV_per_atom": -0.888, "structure_is_by_analogy": true}], "energy_above_that_mixture_meV_per_atom": 95}, "structure": {"cell": {"a": 5.201, "c": 5.898}, "sites": [["K", "1a", 0, 0, 0], ["Pd", "1d", "1/3", "2/3", 0.5], ["Ir", "1f", "2/3", "1/3", 0.5], ["O", "6l", 0.385, 0.0109, 0.6795]], "relaxed_in": "r²SCAN", "before_relaxation": {"source": "a calculated one from the Alexandria database", "space_group": "P312", "cell": {"a": 5.329, "c": 5.898}, "sites": [["K", "1a", 0, 0, 0], ["Pd", "1d", "1/3", "2/3", 0.5], ["Ir", "1f", "2/3", "1/3", 0.5], ["O", "6l", 0.4013, 0.0115, 0.6855]]}}, "notes_on_the_results": {"notes": ["Through its 6 O, Pd shares edges with 3 Ir. Through its 6 O, Ir shares edges with 3 Pd. That count leaves out K.", "The magnetic order is undecided, since the lowest states are too close to rank with confidence.", "A distortion to a lower symmetry strains the crystal by up to 0.5% and shifts atoms by up to 0.02 Å, which is averaged out in the structure that is given. Before that averaging, Ir has 6 O (2 at 1.89, 2 at 1.91 and 2 at 1.92 Å).", "The spins' common axis was held where it started, and another may be lower in energy.", "With spin–orbit coupling, Ir's spin density can point many ways within each atom, and r²SCAN has no unique form for that. The run with it takes the locally collinear form, which follows the spin's direction at each point. The gap and Ir's spin can depend strongly on that choice, and on the code. The projected form, which is our DFT code's default and takes only the spin along one axis, tends to give narrower gaps, and the multicollinear form wider ones. None is known to be the most accurate. We haven't tested this form's energies or densities of states against another code."]}, "run_times": {"relaxation_and_ground_state": ["The learned potential PET-MAD, first guess at the structure, which DFT may not use (9 atoms): 11 s on 4 vCPUs (AMD EPYC).", "Our DFT code, r²SCAN single point, 13 runs (9 atoms): from 12 s (294 k-points, light settings) to 33 s (192 k-points, spin-polarised, light settings) on 4 vCPUs (Intel Xeon), summing to 4.6 min.", "Our DFT code, r²SCAN single point, 19 runs (spin-polarised): from 8 s (18 atoms, 147 k-points, light settings) to 63 s (18 atoms, 500 k-points) on 16 vCPUs, summing to 6.9 min.", "Our DFT code, r²SCAN relaxation, 7 runs: from 7 s (9 atoms, 7×7×7 k-mesh, spin-polarised, 5 steps) to 2.0 min (18 atoms, 147 k-points, spin-polarised, 14 steps) on 16 vCPUs, summing to 4.5 min.", "Our DFT code, r²SCAN single point with band energies, 3 runs (9 atoms, 700 k-points, spin-polarised): from 44 s (bands at 30 k-points) to 1.7 min (bands at 438 k-points) on 16 vCPUs (Intel Xeon), summing to 3.2 min.", "Our DFT code, r²SCAN single point (9 atoms, 180 k-points, with the density of states on a finer mesh, spin-polarised): 4.2 min on 4 vCPUs (Intel Xeon).", "Our DFT code, r²SCAN+SOC single point (9 atoms, 180 k-points, with the density of states on a finer mesh): 29 min on 4 vCPUs (Intel Xeon).", "Together these used 6.4 vCPU-hours."]}}